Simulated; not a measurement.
{"formula": "MgZnTe2", "space_group": "I-42d", "property": "quasiparticle band gap", "method": {"name": "G₀W₀ from r²SCAN, without phonons or spin–orbit coupling, but for the values that name the coupling", "program": "dft", "known_error": "In our tests on 16 semiconductors with heavy atoms, none an oxide, G₀W₀ from r²SCAN missed the measured band gap by 0.2 eV on average without spin–orbit coupling, and by 0.13 with it."}, "notes": ["For the gap with spin–orbit coupling, each band edge is moved as the coupling moves it in r²SCAN.", "The DFT code gives the quasiparticle levels, and our own scripts extrapolate them in plane waves and k-points and interpolate them onto a denser mesh of k-points."], "structure": {"cell": {"a": 6.289, "c": 12.42}, "sites": [["Mg", "4a", 0, 0, 0], ["Zn", "4b", 0, 0, 0.5], ["Te", "8d", 0.2686, 0.25, 0.125]], "relaxed_in": "r²SCAN+rVV10", "starting_structure": "a calculated one from the Alexandria database"}, "values": {"band_gap_eV": 3.31, "gap_type": "direct", "valence_top_at": "Γ", "conduction_bottom_at": "Γ", "least_direct_gap_eV": 3.31, "numerical_error_eV": 0.06, "quasiparticle_weight_at_valence_top": 0.78, "quasiparticle_weight_at_conduction_bottom": 0.81, "gap_between_the_same_states_in_r²SCAN_eV": 2.48, "gap_between_the_same_states_with_bare_exchange_eV": 8.3, "band_gap_with_spin_orbit_eV": 3.05, "least_direct_gap_with_spin_orbit_eV": 3.05}, "ground_state": {"method": "r²SCAN+rVV10", "program": "dft", "energy_above_hull_meV_per_atom": 16, "band_gap_eV": 2.44, "band_gap_with_spin_orbit_eV": 2.18, "magnetic_order": "none"}, "notes_on_the_results": {"notes": ["G₀W₀ starts from r²SCAN without rVV10, whose gap on this structure is 2.48 eV.", "On 32 k-points, with the screening and the empty bands cut off at 100 eV, G₀W₀'s gap is an unconverged 3.24 eV. Extrapolating the mesh, from 16 and 32 points, changes that by +0.04 eV. Extrapolating the basis, by runs with harder PAW files and cutoffs of up to 260 eV on a coarser mesh, and by a remainder that is fitted to higher cutoffs in small cells, changes it by +0.03 eV. The numerical error is about ±0.06 eV, mostly from the basis."]}, "run_times": {"this_property": ["G₀W₀@r²SCAN quasiparticle energies with their ground state, 4 runs (8 atoms): from 14 s (4 k-points, 612 bands, 100 eV screening cutoff) to 43 s (4 k-points, 1,244 bands, 165 eV screening cutoff) on 4 vCPUs (AMD EPYC), summing to 1.9 min.", "G₀W₀@r²SCAN quasiparticle energies with their ground state, 2 runs (8 atoms): 23 s (32 k-points, 612 bands, 100 eV screening cutoff) and 55 s (4 k-points, 2,400 bands, 260 eV screening cutoff) on 16 vCPUs (AMD EPYC).", "r²SCAN+rVV10 single point with band energies (8 atoms, 36 k-points, bands at 5 k-points): 9 s on 4 vCPUs (AMD EPYC).", "r²SCAN single point, 2 runs (8 atoms): 8 s (36 k-points) and 10 s (147 k-points) on 4 vCPUs (AMD EPYC).", "r²SCAN single point with band energies, 2 runs (8 atoms, 36 k-points): 8 s (bands at 3 k-points) and 14 s (bands at 39 k-points) on 4 vCPUs (AMD EPYC).", "r²SCAN+SOC single point with band energies (8 atoms, 36 k-points, with a search for the band edges over many further k-points): 10 s on 16 vCPUs (AMD EPYC).", "Together these used 34 vCPU-minutes."]}}